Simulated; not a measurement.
{"title": "Self-diffusion of Re in Re, by vacancies", "series": ["Guests in Re, on the host's site"], "method": "Plane-wave PAW DFT in our DFT code, in a neutral periodic cell of the ideal crystal, of fixed size, at 0 K, with no zero-point energy or spin–orbit coupling. The learned potential PET-OMat-S 1.0 proposed starting structures, and gives none of the values. r²SCAN relaxed them with quicker settings: a 2×2×2 k-mesh, a smearing of 0.2 eV, coarser grids, larger cores for a host's late metals, and plane waves that fade out around 390 eV. r²SCAN's energies are single points at those structures, on a 6×6×5 mesh (interpolated from a coarser one) with that cutoff at 450 eV and a search for lower electronic and magnetic states, and are extrapolated from a smearing of 0.1 eV to none. PBEsol, RPBE and optB86b-vdW gave single points on the coarse mesh, with spin only where r²SCAN has moments and with those structures stretched to each one's own lattice, and take r²SCAN's correction for the mesh.", "search": "The potential found 8 forms and tried 29 paths between them. r²SCAN then made 9 relaxations, screened the saddles that could matter by single points, and made 4 climbing-image elastic bands, from bent starts. No saddle's vibrations were calculated. The search allows one vacancy, within 5.0 Å of the guest, and at most one host atom on a wrong site, so it leaves out clusters of vacancies. This is diffusion through the perfect lattice, while in a real film grain boundaries are often much faster.", "definitions": "The guest is one marked atom of the host's. The migration barrier is the highest saddle of the lowest path found on which the guest can travel without end, over the defect's lowest form. The activation energy also has the cost of making the vacancy. A removed host atom joins the host. A relaxation volume is by how much the defect would swell the crystal at a fixed shape (which the bulk modulus also assumes), and directions are on the conventional cell's three axes.", "known_errors": "Against measurements, the main method's activation energies were 7% off on average (0.23 eV, and at worst 32% too low, for Pt in Pt) for self-diffusion in 9 metals, and 6% off on average (0.22 eV, and at worst 17% too high, for Al in Zr) for 14 solutes in Ni, W, Ti and Zr. Differences between guests in one host were off by 0.28 eV, which is 74% of their mean size, and 10 of the 11 over 0.3 eV had the right sign. That misses our mark for the differences. The barrier wasn't checked apart from the other terms. In tests, a final mesh 1.6 times as dense moved 9 barriers by 0.01 eV on average (0.4% of their size, and 0.03 eV at most), and 21 vacancies' formation energies by 0.03 eV on average (1.4% of their size, and 0.13 eV at most). Cells of twice the size moved 14 barriers by 0.09 eV on average (3.0% of their size, and 0.39 eV at most), and 12 vacancies' formation energies by 0.07 eV on average (2.3% of their size, and 0.29 eV at most). VASP in our DFT code's place moved 7 barriers by 0.01 eV on average (0.3% of their size, and 0.02 eV at most), and 4 vacancies' formation energies by 0.01 eV on average (0.3% of their size, and 0.02 eV at most). The search can miss a lower path or form. Of 53 routes that a test searched again, twice as hard and with other potentials, 4 ended with a saddle or a resting form over 0.1 eV lower, and 2 with one that much higher, by up to 23% of the barrier. ", "host": {"name": "Re", "structure": "hexagonal close-packed", "space_group": "P6_3/mmc (194)", "r²SCAN lattice constants, Å": [2.759, 2.759, 4.46], "r²SCAN bulk modulus, GPa": 387, "supercell": "96 sites, at least 11.04 Å from their images"}, "values": {"migration barrier, eV": {"PBEsol": 1.77, "RPBE": 1.61, "optB86b-vdW": 1.71}, "vacancy's formation energy, eV": {"r²SCAN": 3.25, "PBEsol": 3.49, "RPBE": 3.13, "optB86b-vdW": 3.33}, "activation energy with equilibrium vacancies, eV": {"r²SCAN": 4.92, "PBEsol": 5.26, "RPBE": 4.74, "optB86b-vdW": 5.05}, "directions": "That barrier is for travel in all three dimensions."}, "rates": {"about": "Each is log₁₀ of a rate in s⁻¹, as ν exp(−E/kT) with that functional's energy. ν is 2.6 THz, the frequency in a sine-shaped well of the limiting hop's r²SCAN height, length and mass. That leaves out the entropy and the number of equivalent hops, which can add two or more decades, and an error of 0.1 eV is 0.75 decades at 400 °C.", "one vacancy's passages over the highest saddle": {"100 °C": {"r²SCAN": -10.2, "PBEsol": -11.5, "RPBE": -9.3, "optB86b-vdW": -10.7}, "400 °C": {"r²SCAN": -0.1, "PBEsol": -0.8, "RPBE": 0.4, "optB86b-vdW": -0.4}, "800 °C": {"r²SCAN": 4.6, "PBEsol": 4.1, "RPBE": 4.9, "optB86b-vdW": 4.4}}, "one guest atom's, with equilibrium vacancies": {"100 °C": {"r²SCAN": -54.1, "PBEsol": -58.7, "RPBE": -51.6, "optB86b-vdW": -55.7}, "400 °C": {"r²SCAN": -24.5, "PBEsol": -27.0, "RPBE": -23.1, "optB86b-vdW": -25.4}, "800 °C": {"r²SCAN": -10.7, "PBEsol": -12.3, "RPBE": -9.8, "optB86b-vdW": -11.3}}}, "the lowest form, in r²SCAN": {"form": "The guest is on a site of Re, 0.11 Å from its centre. Empty site: Re (4.6 Å from the guest).", "guest's nearest atoms' distances, Å": {"Re": [2.66, 2.66, 2.66, 2.76, 2.76, 2.76, 2.76, 2.76, 2.76, 2.83, 2.84, 2.84]}, "guest's Bader charge, e": 0.02, "guest's Bader volume, Å³": 14.7, "guest's moment, μB": 0.0, "relaxation volume, Å³": -4.7, "atoms around the guest (x y z from it, Å)": "Re 1.39 -0.80 -2.12; Re 0.00 1.61 -2.12; Re -1.39 -0.80 -2.12; Re 2.75 0.00 0.15; Re 1.38 -2.38 0.15; Re 1.38 2.38 0.15; Re -2.75 0.00 0.15; Re -1.38 2.38 0.15; Re -1.38 -2.38 0.15; Re 1.34 -0.78 2.37; Re -1.35 -0.78 2.37; Re 0.00 1.56 2.38"}, "the highest saddle, in r²SCAN": {"on a hop in which": "the guest moves 2.64 Å", "guest's nearest atoms' distances, Å": {"Re": [2.54, 2.54, 2.54, 2.54, 3.02, 3.02, 3.02, 3.02]}, "guest's Bader charge, e": -0.03, "guest's Bader volume, Å³": 18.3, "guest's moment, μB": 0.0, "relaxation volume, Å³": -2.9, "atoms around the guest (x y z from it, Å)": "Re -2.20 -0.40 1.20; Re 0.76 -2.10 -1.21; Re -0.75 2.10 1.20; Re 2.20 0.40 -1.21; Re -0.64 -2.74 1.10; Re -2.05 -1.93 -1.10; Re 0.65 2.74 -1.10; Re 2.05 1.93 1.10; Re -0.66 0.39 3.31; Re 0.67 -0.38 -3.31"}, "path": {"about": "Energies here are r²SCAN's with the quicker settings, over form A, which is the lowest with the final ones. These hops can be repeated without end, and each round advances the guest by 1.38 Å along [0 1 0] on average.", "forms": {"A": {"energy, eV": 0.0, "form": "The guest is on a site of Re, 0.11 Å from its centre. Empty site: Re (4.6 Å from the guest)."}, "B": {"energy, eV": 0.0, "form": "The guest is on a site of Re, 0.05 Å from its centre. Empty site: Re (2.7 Å from the guest)."}}, "hops": [{"from": "A", "to": "B", "in which": "an atom of Re moves 2.64 Å", "top, eV": 1.8}, {"from": "B", "to": "B", "in which": "the guest moves 2.64 Å", "top, eV": 1.8}, {"from": "B", "to": "A", "in which": "an atom of Re moves 2.64 Å", "top, eV": 1.8}]}, "run_times": ["r²SCAN relaxation of the perfect supercell, in our DFT code (96 atoms): 49 s on 16 vCPUs (AMD EPYC).", "r²SCAN single points at the full cutoff, on the fine mesh with a search for lower electronic states, and on the coarse mesh, in our DFT code, 6 runs (95 to 96 atoms): 520 to 796 s each on 16 vCPUs (AMD EPYC).", "single points in PBEsol, RPBE, optB86b-vdW, in our DFT code, 3 runs (95 to 96 atoms): 114 to 1,652 s each on 8 vCPUs (AMD EPYC, Intel Xeon).", "relaxations of a reference crystal or molecule in each functional, in our DFT code, 2 runs (2 atoms): 7 to 14 s each on 8 vCPUs (AMD EPYC).", "a search for forms and paths with the learned potential PET-OMat-S 1.0, which only proposes structures (95 atoms): 234 s on 8 vCPUs (AMD EPYC).", "a stretch of the search for the lowest path, which is many r²SCAN relaxations and elastic bands, in our DFT code (95 atoms): 831 s on 16 vCPUs (AMD EPYC).", "a search for single sites' forms with the learned potential PET-OMat-S 1.0, which only proposes structures (95 atoms): 129 s on 4 vCPUs (AMD EPYC).", "r²SCAN relaxations of one site, in our DFT code (95 atoms): 41 s on 8 vCPUs (AMD EPYC)."]}